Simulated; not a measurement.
{"formula": "BeZnSi2P4", "space_group": "I-4", "property": "band gap under pressure", "method": {"name": "r²SCAN, from cells of slightly less and more volume with the shape and atoms relaxed, at 0 K", "program": "dft", "known_error": "In our tests of r²SCAN on nine mostly stiff crystals without moments, the gap's dE/d ln V was on average 1.0 eV from the measured one and its dE/dP 7 meV per GPa, though a soft crystal's error per GPa can be many times that."}, "notes": ["The remaining notes are on the crystal's structure and ground state.", "The gap in r²SCAN is typically 20 to 30% too narrow, by our tests."], "structure": {"cell": {"a": 5.242, "c": 10.356}, "sites": [["Be", "2a", 0, 0, 0], ["Zn", "2c", 0, 0.5, 0.25], ["Si", "2b", 0, 0, 0.5], ["Si", "2d", 0, 0.5, 0.75], ["P", "8g", 0.2372, 0.2519, 0.8803]], "relaxed_in": "r²SCAN", "starting_structure": "a calculated one from the Open Quantum Materials Database"}, "values": {"gap_slope_with_pressure_meV_per_GPa": -21.9, "gap_slope_with_log_volume_eV": 2.12, "least_direct_gap_slope_with_log_volume_eV": 2.21, "hydrostatic_bulk_modulus_GPa": 96.6}, "ground_state": {"method": "r²SCAN", "program": "dft", "energy_above_hull_meV_per_atom": 10, "band_gap_eV": 1.56, "magnetic_order": "none"}, "notes_on_the_results": {"notes": ["With 2% less and more volume (steps of 0.02 in ln V), and the shape and atoms relaxed, the pressure changes by +2.01 and −1.85 GPa, which is a bulk modulus of 96.6 GPa. Each 1% of volume changes a by 0.35% and c by 0.31%.", "The r²SCAN gap changes by −43 meV when squeezed and by +42 meV when stretched, so dE/d ln V is 2.12 eV and dE/dP is −21.9 meV per GPa.", "The least direct gap changes by −45 meV when squeezed and by +43 meV when stretched, so its dE/d ln V is 2.21 eV and its dE/dP is −22.8 meV per GPa."]}, "run_times": {"this_property": ["r²SCAN relaxation in a fixed cell, 5 runs (8 atoms, 245 k-points): from 4 s (1 step) to 6 s (3 steps) on 16 vCPUs (AMD EPYC), summing to 24 s.", "r²SCAN single point with band energies, 3 runs (8 atoms, 75 k-points): from 5 s (bands at 25 k-points) to 5 s (bands at 26 k-points) on 4 vCPUs (AMD EPYC), summing to 15 s.", "Together these used 7.4 vCPU-minutes."]}}